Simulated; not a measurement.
{"formula": "GdInI6", "space_group": "C2", "property": "Mössbauer parameters", "of": {"nucleus": "155Gd"}, "method": {"name": "r²SCAN+rVV10", "program": "dft", "known_error": "In our tests its isomer shifts missed 17 measured ones by 0.02 mm/s on average, of a range of 0.7."}, "notes": ["The parameters are for atoms at rest. Velocities are for the γ ray of 86.5 keV. The coupling is eQVzz, for the ground level's tabulated quadrupole moment Q of +1270 mb (Stone, IAEA, INDC(NDS)-0833, 2021).", "The isomer shift is against a source in SmPd₃, from the density at the nucleus by a straight line that is fitted to the measured shifts of 17 sites. Thirteen of those sites are in closely related silicides, and none is in an oxide. In our tests on three metals, Vzz was 0.4 to 1.6 times the measured one.", "Spin–orbit coupling is left out, which can move the gradients at and beside Gd, In and I. In our tests it moved some heavy elements' by next to nothing, and Bi's in Bi₂Se₃ by over half.", "The gradients are those of the magnetic state, whose order, uneven filling of the orbitals or slight distortion can give a site a gradient or an asymmetry that the structure's symmetry forbids.", "The remaining notes are on the crystal's structure and ground state.", "The gap of a halide in r²SCAN+rVV10 is typically 25 to 35% too narrow, by our tests.", "With spin–orbit coupling a gap in r²SCAN+rVV10 is usually too narrow, so it needn't be nearer the real one than the gap without.", "r²SCAN+rVV10 can choose the wrong magnetic order, or give one to a crystal that really has none."], "caution": "The crystal's structure or ground state is in some doubt; see the notes after the results.", "structure": {"cell": {"a": 7.409, "b": 12.842, "c": 7.354, "beta": 109.27}, "sites": [["Gd", "2a", 0, 0, 0], ["In", "2a", 0, 0.6673, 0], ["I", "4c", 0.2396, 0.8282, 0.2528], ["I", "4c", 0.2396, 0.6671, 0.7536], ["I", "4c", 0.2433, 0.5077, 0.2501]], "relaxed_in": "r²SCAN+rVV10", "starting_structure": "a calculated one from the Open Quantum Materials Database"}, "values": {"sites": {"Gd": {"isomer_shift_mm_per_s": 0.51, "quadrupole_coupling_mm_per_s": 0.38, "Vzz_1e21_V_per_m2": 0.87, "asymmetry": 0.48, "Vzz_axis": "at 52° to its shortest bond (to I)"}}}, "ground_state": {"method": "r²SCAN+rVV10", "program": "dft", "energy_above_hull_meV_per_atom": 16, "magnetic_order": "ferromagnetic", "kind_of_order_is_decided_in_this_method": false}, "notes_on_the_results": {"notes": ["No hyperfine field is given, since in our tests at Eu and Gd its contact part was 3 to 8 times the whole measured field.", "The remaining notes are on the crystal's structure and ground state.", "The magnetic order is undecided, since the lowest states are too close to rank with confidence. The spins lie 7.4 Å or more apart and hardly couple, so they would be paramagnetic at all but the lowest temperatures.", "The gap depends on the order: in r²SCAN+rVV10 and on the same k-points, another state, with opposed spins and no net moment, has a gap that is 0.06 eV wider."]}, "run_times": {"this_property": ["r²SCAN+rVV10 single point with electric field gradients (8 atoms, 180 k-points, spin-polarised): 2.0 min on 16 vCPUs (Intel Xeon)."]}}